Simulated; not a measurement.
{"formula": "Sr4Zn2GaSi5", "space_group": "P-6m2", "property": "orbital make-up of the electronic states", "method": {"name": "r²SCAN, with Löwdin's projections of the states", "program": "our DFT code", "known_error": "In our tests on 61 crystals, our DFT code and VASP agreed within 0.05 eV on a centre and 1 point on a share nine times in ten, but another choice of orbitals often changes a share by 10 to 60% of itself, and typically moves a centre by 0.1 eV, or by 0.3 for an early metal's d and 0.7 for a metal's p."}, "notes": ["Our DFT code projects the states on free atoms' orbitals, made orthogonal by Löwdin's method, and our own script averages over energy, so counts and shares are approximate.", "A shell's centre is the mean energy of the middle 80% of its filled states, over all its element's atoms, and its marks are the means around their 10% and 90% points. Its count includes its share of the bonds, so a formally empty shell has one too.", "In our tests against measurement (in arXiv:1505.05245 and arXiv:2007.11150), r²SCAN put the d states of Zn and Cd 1.6 to 3.2 eV too high.", "Energies are from the Fermi level, and states are counted down to −17 eV. A shell may have gaps between its marks, so its centre is a mean and needn't be a level. Weight in a distant band can pull a mark far out, and the centre too.", "Densities of states are of both spins, and are converged to about 5%, except beside narrow peaks and in dips. Those at the Fermi level are averaged over about 0.1 eV, so beside a steep edge they take in its tail.", "The rest of the states lies in shells that aren't named, such as most elements' outer s, or in no orbital, as between the atoms. Most metals' empty p shells aren't projected on, so their neighbours' counts and shares take in part of that weight.", "The empty d shell of Sr is projected on for the shares, and not for the counts.", "The d shell of Sr is wide enough to take in part of the neighbours' states, so its weight at the Fermi level can be too high."], "structure": {"cell": {"a": 4.193, "c": 18.646}, "sites": [["Sr", "2g", 0, 0, 0.1306], ["Sr", "2g", 0, 0, 0.3749], ["Zn", "2h", "1/3", "2/3", 0.2525], ["Ga", "1e", "2/3", "1/3", 0], ["Si", "1c", "1/3", "2/3", 0], ["Si", "1d", "1/3", "2/3", 0.5], ["Si", "1f", "2/3", "1/3", 0.5], ["Si", "2i", "2/3", "1/3", 0.2518]], "relaxed_in": "r²SCAN", "starting_structure": "a calculated one, made by putting other elements into a structure from the Materials Project or the Crystallography Open Database and relaxing it with the learned potential PET-OMat"}, "values": {"filled_shells": {"Zn 3d": {"electrons_per_atom": 10.0, "centre_eV": -7.5, "lower_mark_eV": -7.9, "upper_mark_eV": -7.1}, "Ga 4s": {"electrons_per_atom": 1.1, "centre_eV": -7.69, "lower_mark_eV": -10.3, "upper_mark_eV": -4.2}, "Ga 4p": {"electrons_per_atom": 2.7, "centre_eV": -3.25, "lower_mark_eV": -8.4, "upper_mark_eV": -0.5}, "Si 3p": {"electrons_per_atom": 3.6, "centre_eV": -2.71, "lower_mark_eV": -6.4, "upper_mark_eV": -0.8}}, "states_at_the_fermi_level_per_eV_per_atom": 0.33, "mean_states_per_eV_per_atom_in_ranges_from_the_fermi_level": {"−1.5 to 0 eV": 0.42, "−0.3 to 0 eV": 0.32, "0 to 0.3 eV": 0.35, "0 to 1.5 eV": 0.34}, "shares_at_the_fermi_level_percent": {"Sr 4d": 37, "Si 3p": 35, "Ga 4p": 6, "Ga 4s": 1, "Zn 3d": 1, "the rest": 20}, "states_at_the_fermi_level_per_eV_per_atom_of_its_element": {"Sr 4d": 0.37, "Zn 3d": 0.013, "Ga 4s": 0.047, "Ga 4p": 0.23, "Si 3p": 0.28}}, "ground_state": {"method": "r²SCAN", "program": "our DFT code", "energy_above_hull_meV_per_atom": 42, "magnetic_order": "none"}, "notes_on_the_results": {"notes": ["Within 1.5 eV of the Fermi level the density of states, per eV and atom and averaged over about 0.1 eV, is highest (0.76) at −1.40 eV. It stays above half of that from −2.12 to −1.12 eV, which reaches beyond those 1.5 eV. Within 1.5 eV of the Fermi level it is lowest (0.27) at +1.30 eV."]}, "run_times": {"this_property": ["Our DFT code, r²SCAN single point with density of states, 2 runs (12 atoms, 300 k-points, 1,296-point k-mesh for the density of states): 29 to 38 s each on 16 vCPUs (AMD EPYC).", "Of these, the runs added for the analysis of the shells (methods run: r²SCAN) used 7.7 vCPU-minutes.", "Of these, the runs added for the analysis of the Fermi level (methods run: r²SCAN) used 10 vCPU-minutes.", "A calculation may also rest on runs that weren't added for it."]}}